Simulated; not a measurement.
{"formula": "LaCuAgSn2", "space_group": "I-4m2", "property": "plasma frequency and Fermi velocity", "method": {"name": "r²SCAN", "program": "The DFT code and BoltzTraP2 26.3.1", "known_error": "In our tests on 28 metals, its plasma frequencies missed the measured ones by 13% in the median and were mostly too high, most of all in the magnets Fe and FeSn, at 1.7 and 2.6 times the measured."}, "notes": ["BoltzTraP2 interpolated the bands from 399 irreducible k-points. The sums over the Fermi surface are at 300 K, without spin–orbit coupling. The plasma frequency is Drude's, unscreened. All electrons are taken to have one mean free path λ, which isn't calculated. Correlations that make electrons heavier are left out."], "structure": {"cell": {"a": 4.523, "c": 11.385}, "sites": [["La", "2a", 0, 0, 0], ["Cu", "2c", 0, 0.5, 0.25], ["Ag", "2d", 0, 0.5, 0.75], ["Sn", "4e", 0, 0, 0.377]], "relaxed_in": "r²SCAN", "starting_structure": "a calculated one from the Alexandria database"}, "values": {"plasma_frequency_eV": 4.27, "rms_fermi_velocity_1e5_m_per_s": 7.58, "resistivity_times_mean_free_path_1e-16_ohm_m2": 21.2, "lowest_plasma_frequency_eV": 4.1, "highest_plasma_frequency_eV": 4.36, "resistivity_times_mean_free_path_along_best_axis_1e-16_ohm_m2": 19.9, "resistivity_times_mean_free_path_along_worst_axis_1e-16_ohm_m2": 21.9}, "ground_state": {"method": "r²SCAN", "program": "dft", "energy_above_hull_meV_per_atom": 39, "magnetic_order": "none"}, "notes_on_the_results": {"notes": ["The plasma frequency is 4.36 eV in the ab plane and 4.10 along c, with a root mean square of 4.27. On their own k-mesh, these sums have 0.28 states per eV and atom at the Fermi level.", "The resistivity times λ is 21.9 × 10⁻¹⁶ Ω m² in the ab plane and 19.9 along c, with a harmonic mean of 21.2."]}, "run_times": {"this_property": ["r²SCAN single point with band energies, 4 runs (5 atoms, 400 k-points): from 12 s (bands at 66 k-points) to 37 s (bands at 320 k-points) on 4 vCPUs (AMD EPYC), summing to 99 s.", "r²SCAN single point with band energies (5 atoms, 400 k-points, bands at 399 k-points): 9 s on 16 vCPUs (AMD EPYC).", "BoltzTraP2, band interpolation and Boltzmann transport, 3 runs (5 atoms, 3 bands): from 6 s (399 irreducible k-points) to 7 s (161 irreducible k-points) on 4 vCPUs (AMD EPYC), summing to 20 s.", "Together these used 10 vCPU-minutes."]}}